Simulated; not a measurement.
{"formula": "TiAu", "space_group": "Pmma", "property": "lattice thermal conductivity", "of": {"temperature_K": 600}, "method": {"name": "the phonons' Boltzmann equation with three-phonon, four-phonon and isotope scattering but none by electrons or spins, and wave-like tunnelling between branches, on forces from r²SCAN", "program": "The DFT code, phono3py 4.13 and FourPhonon 1.3, with our own scripts for the force constants", "known_error": "In our test on six metals, against the lattice's part in published calculations that have the electrons' scattering, three came within 15% and three were about 2 to 4 times too high, and four carbides and nitrides that we checked for their high values were 4 to 9 times too high."}, "notes": ["The conductivity is a mean over directions, for the perfect lattice as it is at 0 K, whether or not that survives to this temperature.", "The force constants were fitted to the forces in 90 randomly displaced supercells, without the long-range forces of Born charges, which need a gap.", "The forces are those of its antiferromagnetic order at 0 K. Heat that the spins carry is left out, and so is their scattering of phonons.", "In r²SCAN the crystal has no gap, or one of under 0.1 eV. Heat that electrons carry, which is most of a good metal's, is left out, and so is their scattering of phonons. In our test, InAs, InSb and black phosphorus, whose calculated gaps are under 0.1 eV, came within 13% of their measured conductivities. Cu, TiC and θ-TaN came within 15% of the lattice's part in published calculations that have that scattering, but W was 4 times as high. Al was about 2 to 3.5 times as high as published even without it.", "The strongest bonds set the cubic forces' share, which says little of a loosely held atom.", "The carriers' medians are weighted by the heat that each mode carries, and that of the free path needn't be the product of the other two. These medians follow whichever modes still carry the heat, so more scattering can raise them.", "Branches are counted from the lowest at each wavevector.", "The phonons' mesh has 3,549 wavevectors, and a listed mode's share of the heat is that of all its equivalent wavevectors together. The modes nearest Γ also stand for the longer waves that the mesh misses, so their shares, and those of the lowest frequencies, depend on the mesh. The four-phonon rates are sampled at random, so the lifetime and share of a mode that is scattered mostly that way can be far off.", "Tunnelling between branches is in the conductivity, and is left out of the shares of the heat and of the medians. Tunnelling isn't calculated again for any figure in grains, with one isotope or without four-phonon scattering.", "The grains' walls are taken to scatter every phonon.", "The heat capacity and the diffusivity too are the vibrations' alone.", "The supercells' electrons are smeared by 0.2 eV, which weakens any anomaly that comes from the Fermi surface.", "Wavevectors q are in the reciprocal axes of the conventional cell.", "The values leave out spin–orbit coupling.", "The remaining notes are on the crystal's structure and ground state.", "r²SCAN can give a metal moments that are too large, or that the real one lacks, and can choose the wrong order."], "values": {"conductivity_W_per_m_K": 2.5, "conductivity_by_axis_W_per_m_K": {"a": 2.7, "b": 2.9, "c": 1.9}, "isotopically_pure_conductivity_W_per_m_K": 2.5, "conductivity_in_100_nm_grains_W_per_m_K": 2.0, "lattice_thermal_diffusivity_mm2_per_s": 1.0, "isochoric_heat_capacity_MJ_per_m3_K": 2.43, "heat_carriers": {"median_free_path_nm": 11, "median_speed_km_per_s": 2.0, "median_lifetime_ps": 5.9, "percent_of_heat_capacity_that_carries_half_the_heat": 1.7}, "frequency_below_which_heat_is_carried_cm-1": {"50%": 53, "90%": 172}, "percent_of_heat_by_frequency_cm-1": {"0 to 20": 8, "20 to 40": 28, "40 to 60": 23, "60 to 80": 18, "80 to 100": 5, "100 to 120": 3, "120 to 140": 1, "140 to 160": 2, "160 to 180": 5, "180 to 200": 4, "over 200": 4}, "percent_of_heat_by_branch": {"1": 21, "2": 24, "3": 31, "4": 5, "5": 2, "6": 1, "7 to 12": 16}, "modes_that_carry_the_most_heat": [{"branch": 3, "at": "q = (0, 0, 1/13)", "equivalent_wavevectors": 2, "frequency_cm-1": 23, "speed_km_per_s": 4.3, "lifetime_ps": 64, "percent_of_heat": 3.1}, {"branch": 3, "at": "q = (1/13, 0, 1/13)", "equivalent_wavevectors": 4, "frequency_cm-1": 33, "speed_km_per_s": 4.1, "lifetime_ps": 39, "percent_of_heat": 3.0}, {"branch": 3, "at": "q = (1/13, 0, 0)", "equivalent_wavevectors": 2, "frequency_cm-1": 26, "speed_km_per_s": 4.5, "lifetime_ps": 49, "percent_of_heat": 2.9}, {"branch": 3, "at": "q = (1/13, 1/21, 1/13)", "equivalent_wavevectors": 8, "frequency_cm-1": 39, "speed_km_per_s": 3.9, "lifetime_ps": 16, "percent_of_heat": 2.1}, {"branch": 3, "at": "q = (1/13, 1/21, 0)", "equivalent_wavevectors": 4, "frequency_cm-1": 33, "speed_km_per_s": 4.2, "lifetime_ps": 18, "percent_of_heat": 1.5}, {"branch": 2, "at": "q = (1/13, 0, 1/13)", "equivalent_wavevectors": 4, "frequency_cm-1": 19, "speed_km_per_s": 2.5, "lifetime_ps": 50, "percent_of_heat": 1.4}, {"branch": 3, "at": "q = (0, 1/21, 0)", "equivalent_wavevectors": 2, "frequency_cm-1": 21, "speed_km_per_s": 3.8, "lifetime_ps": 32, "percent_of_heat": 1.3}, {"branch": 3, "at": "q = (0, 1/21, 1/13)", "equivalent_wavevectors": 4, "frequency_cm-1": 32, "speed_km_per_s": 4.0, "lifetime_ps": 17, "percent_of_heat": 1.3}], "heat_capacity_weighted_anharmonic_linewidth_percent_of_frequency": 3.5, "cubic_forces_at_classical_thermal_displacements_percent_of_harmonic": 28, "four_phonon_percent_of_heat_carrying_phonons_scattering": 19, "tunnelling_percent_of_conductivity": 3}, "structure": {"cell": {"a": 4.604, "b": 2.975, "c": 4.924}, "sites": [["Ti", "2e", 0.25, 0, 0.1806], ["Au", "2f", 0.25, 0.5, 0.6762]], "relaxed_in": "r²SCAN", "starting_structure": "a calculated one from the Materials Project"}, "ground_state": {"method": "r²SCAN", "program": "dft", "energy_above_hull_meV_per_atom": 0, "magnetic_order": "antiferromagnetic"}, "notes_on_the_results": {"notes": ["The conductivity would be 33% higher without four-phonon scattering, and 4% lower in the relaxation-time approximation.", "Our own correction for the longest sound waves, which phono3py's mesh samples poorly, gives 9% of the conductivity.", "A separate calculation of its harmonic spectrum, by frozen waves, found no imaginary mode at its own wavevectors."]}, "run_times": {"this_property": ["Drawing of randomly displaced supercells: 1 s on 4 vCPUs (Intel Xeon).", "r²SCAN single point, 94 runs (spin-polarised): from 96 s (24 atoms, 54 k-points) to 16 min (40 atoms, 80 k-points) on 16 vCPUs, summing to 7.0 h.", "phono3py and FourPhonon, phonon Boltzmann transport with three-phonon scattering and randomly sampled four-phonon processes, after a fit of force constants to given forces (4 atoms, 3,549 three-phonon q-points): 8.1 min on 16 vCPUs (AMD EPYC).", "Together these used 114 vCPU-hours."]}}